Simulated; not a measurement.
{"material": "amorphous SiO₂/largely crystalline HfO₂ with an oxide layer of 75% P and 25% In", "family": "dipole layers between amorphous silica and largely crystalline hafnia", "design": {"dopant": "P", "codopant": "In", "share": 25}, "added_cations_1e14_per_cm2": {"In": 1.81, "P": 5.44}, "method": "Learned potentials made this structure. NEP89 quenched the two films, and PET-MAD relaxed them, and then, with every mass set to 25 u, melted the middle of the stack at 5000 K, held it at 3200 K for 4.5 ps, cooled it to 1400 K in 9 ps and then to 100 K, and relaxed it. r²SCAN at 500 eV (PAW, Γ point, dipole correction) then relaxed it for up to 12 steps, towards 0.12 eV/Å. Atoms tagged 0 stayed where the potentials put them, and those tagged 2 moved as one body. The undoped stacks' and crystalline oxides' values were calculated beforehand in the DFT code, with the same PAW files. A threshold shift is the vacuum step of a blank, which is the same stack with a layer of HfO₂, less this stack's. In trials with P alone, no chain of bonds joined the silica to the hafnia in 3 of 16 cells. The shift of such a cell is that of two separate faces with the oxide between them, and not of a bonded gate stack.", "check_against_measurements": "This method missed its check: for six elements, differences between mean shifts were 0.32 V off, where 0.25 was allowed and predicting no change gives 0.44. That supports a large change's direction, and not its size. The other quantities are unchecked. No measured shift was compared for In. No measured shift was compared for P.", "limits": "There is no silicon channel, gate metal or fixed charge, and the layer was put at the interface by hand. The potentials have no explicit long-range electrostatics. PET-MAD's energies favour large dipoles more than r²SCAN's do, so it probably exaggerates differences between layers. The slab's free faces can set its gap. The melt's height is fixed by an assumed volume for each oxide, which the added thickness mostly repeats.", "note": "This is one small glass. Its step scatters from glass to glass by 0.6 to 1.2 V, depending on the layer, so only the mean of many is a prediction. A state's shares are as the DFT code divides it among the atoms, and another division would give other shares.", "zero_of_the_shifts": "The blank only adds HfO₂ to HfO₂, which should shift nothing, yet its vacuum step lies 0.26 ± 0.05 V from that of the stack with no layer, for an unknown cause. So the zero of these shifts is unsure by about that much, and those from the blank were mostly more negative than the measured ones.", "threshold_shift_of_all_cells_V": {"mean": -0.354, "standard_error": 0.098, "cells": 124, "mean_from_the_stack_with_no_layer": -0.081}, "r2SCAN": {"vacuum_step_hafnia_less_silica_eV": 0.295, "slab_gap_eV": 3.104, "highest_filled_state_shares": {"O": 0.95, "Si": 0.0, "Hf": 0.05, "In": 0.0, "P": 0.0}, "lowest_empty_state_shares": {"O": 0.53, "Si": 0.08, "Hf": 0.0, "In": 0.37, "P": 0.02}, "threshold_shift_V": -1.585, "largest_force_left_eV_per_angstrom": 0.072, "dopants": {"In": {"effective_coordination_number": 4.48, "oxygen_bond_angstrom": 2.09, "share_of_its_oxygens_on_Si": 0.33, "share_of_its_oxygens_on_Hf": 0.33}, "P": {"effective_coordination_number": 3.92, "oxygen_bond_angstrom": 1.536, "share_of_its_oxygens_on_Si": 0.17, "share_of_its_oxygens_on_Hf": 0.61}}, "Si_O_Si_bridges": 45, "oxygens_on_one_Si": 6, "O_O_bonds": 0}, "structure_from_the_learned_potentials": {"cell_angstrom": [10.5, 10.5, 30.0], "elements": "O O O Si O Si Si Si Si O O O Si O O Si O O Si O Si O O Si O Si O Si O Si O O O O O Si O O Si O Si O O O O O O Si O O O O O O O Si O Si Si Si Si O Si O O O O O Si O O O O Hf O Hf Hf O O O O O O O O O Hf Hf O O O Hf O Hf O O O O Hf O Hf O O O Hf O Hf Hf O O O O Hf Hf Hf O Hf Hf O Hf O O O Hf Hf Hf O O O Hf O Hf O O O O O O O O Hf O O O O O O In O P P P In O O P P O O P O O O O O O O O O O", "tags": "10100111100101111100001100001000111111010101001000010001111010110101010022122122122221112121112222212211211121221221111211112212122111212111122211111111111111111111111111", "positions_angstrom": [[2.908, 5.39, 10.101], [8.64, 5.703, 7.579], [2.315, 9.792, 9.065], [5.654, 4.928, 6.77], [6.681, 10.021, 8.879], [5.379, 2.118, 9.248], [0.544, 3.93, 12.16], [4.366, 4.657, 10.192], [1.604, 4.829, 9.311], [6.353, 4.644, 8.216], [8.553, 8.902, 7.461], [0.84, 4.739, 16.007], [1.719, 0.686, 8.56], [7.643, 8.933, 12.295], [5.267, 5.967, 10.299], [8.908, 8.215, 11.602], [0.915, 2.369, 12.342], [3.19, 1.133, 12.145], [2.967, 1.622, 5.991], [2.766, 3.223, 5.68], [8.082, 9.222, 8.958], [2.188, 3.916, 8.049], [7.081, 7.765, 9.133], [1.697, 1.203, 11.531], [8.873, 7.211, 5.432], [7.969, 4.474, 8.426], [9.904, 9.843, 5.42], [2.728, 4.519, 6.634], [8.552, 6.642, 11.496], [0.227, 0.651, 5.961], [0.451, 7.987, 6.802], [4.494, 1.259, 5.498], [7.056, 4.41, 12.19], [6.568, 2.721, 10.218], [8.471, 4.576, 9.931], [3.462, 8.822, 8.579], [1.535, 1.538, 9.924], [5.444, 7.402, 12.94], [8.563, 2.838, 6.038], [4.362, 3.396, 9.152], [8.208, 5.837, 6.008], [4.784, 0.925, 10.199], [2.876, 1.287, 7.585], [5.795, 1.881, 12.547], [8.455, 3.114, 7.652], [5.592, 3.574, 5.904], [0.796, 4.228, 10.568], [9.53, 8.482, 6.248], [0.432, 0.506, 7.577], [6.58, 5.996, 5.961], [1.726, 0.815, 5.299], [4.473, 8.547, 9.891], [4.114, 5.325, 6.895], [0.811, 6.047, 8.588], [7.326, 1.817, 5.623], [5.792, 8.674, 8.87], [5.2, 9.901, 12.443], [4.748, 0.825, 11.848], [6.219, 8.784, 13.068], [1.43, 6.865, 7.336], [6.062, 3.248, 11.715], [1.761, 5.754, 6.185], [8.376, 5.039, 11.476], [9.509, 4.31, 12.367], [8.563, 4.352, 5.353], [4.555, 3.879, 11.624], [5.712, 1.647, 7.737], [4.775, 8.998, 7.614], [5.797, 2.002, 6.166], [9.112, 9.087, 10.182], [2.737, 7.598, 7.966], [9.898, 2.016, 5.657], [8.213, 3.013, 22.888], [9.687, 10.012, 24.272], [6.892, 4.639, 21.049], [9.688, 3.012, 24.272], [1.849, 8.262, 23.169], [1.709, 8.278, 21.075], [0.483, 4.76, 24.64], [2.962, 6.512, 22.884], [2.125, 7.928, 11.549], [5.684, 6.514, 22.691], [8.542, 1.263, 24.701], [3.29, 4.762, 24.699], [8.211, 6.515, 22.888], [1.678, 4.831, 21.04], [5.31, 2.808, 20.687], [0.132, 6.482, 17.076], [0.482, 8.263, 24.643], [2.899, 8.094, 16.832], [5.682, 10.012, 22.691], [2.624, 10.071, 20.513], [4.286, 1.058, 20.998], [0.417, 6.73, 20.568], [0.436, 3.011, 22.684], [5.731, 1.262, 24.648], [2.965, 3.012, 22.884], [8.542, 8.264, 24.701], [4.436, 3.011, 24.274], [1.442, 3.324, 18.942], [7.1, 1.263, 23.176], [3.289, 1.263, 24.698], [1.313, 6.201, 18.695], [4.071, 10.184, 18.986], [7.101, 4.763, 23.174], [5.523, 7.21, 15.984], [5.286, 6.591, 20.567], [7.923, 7.989, 18.989], [0.433, 10.011, 22.685], [3.326, 4.282, 17.065], [0.434, 6.513, 22.686], [8.543, 4.765, 24.7], [3.842, 6.457, 16.683], [7.098, 8.264, 23.178], [1.852, 4.76, 23.169], [9.12, 2.783, 19.655], [2.801, 4.723, 19.313], [0.405, 3.095, 20.526], [4.32, 4.676, 20.731], [4.433, 10.012, 24.275], [9.025, 6.219, 18.111], [7.388, 1.584, 17.21], [9.729, 5.021, 20.512], [8.103, 4.7, 19.398], [1.85, 1.263, 23.168], [9.687, 6.513, 24.272], [9.51, 7.979, 20.12], [5.731, 4.762, 24.645], [4.307, 8.416, 20.763], [4.434, 6.511, 24.275], [5.686, 3.011, 22.69], [3.263, 10.031, 17.19], [6.742, 6.379, 19.155], [4.098, 6.26, 18.698], [3.289, 8.262, 24.697], [1.54, 1.259, 20.989], [0.482, 1.263, 24.64], [6.824, 8.162, 20.965], [7.081, 9.858, 19.116], [6.857, 1.292, 20.971], [5.649, 9.96, 20.551], [2.961, 10.012, 22.885], [8.211, 10.013, 22.888], [5.73, 8.262, 24.65], [10.309, 8.302, 12.412], [6.55, 3.099, 18.99], [1.03, 10.234, 11.675], [8.197, 1.056, 19.154], [3.462, 1.661, 16.741], [6.205, 8.608, 16.067], [6.856, 2.963, 17.447], [3.99, 2.926, 17.33], [4.046, 7.175, 11.517], [5.172, 9.652, 16.485], [4.058, 2.888, 18.87], [1.329, 5.54, 14.772], [1.296, 8.874, 12.474], [1.274, 10.453, 16.554], [1.628, 9.684, 18.753], [0.462, 9.867, 17.699], [0.423, 6.774, 14.913], [9.89, 0.212, 18.318], [6.657, 9.018, 14.632], [10.382, 8.479, 17.347], [1.293, 4.799, 13.366], [1.854, 9.101, 13.804], [7.421, 8.458, 16.944], [7.759, 4.139, 17.232], [2.818, 5.895, 14.952], [5.464, 3.155, 16.717]]}, "structure_after_r2SCAN": {"cell_angstrom": [10.5, 10.5, 30.0], "elements": "O O O Si O Si Si Si Si O O O Si O O Si O O Si O Si O O Si O Si O Si O Si O O O O O Si O O Si O Si O O O O O O Si O O O O O O O Si O Si Si Si Si O Si O O O O O Si O O O O Hf O Hf Hf O O O O O O O O O Hf Hf O O O Hf O Hf O O O O Hf O Hf O O O Hf O Hf Hf O O O O Hf Hf Hf O Hf Hf O Hf O O O Hf Hf Hf O O O Hf O Hf O O O O O O O O Hf O O O O O O In O P P P In O O P P O O P O O O O O O O O O O", "tags": "10100111100101111100001100001000111111010101001000010001111010110101010022122122122221112121112222212211211121221221111211112212122111212111122211111111111111111111111111", "positions_angstrom": [[2.779, 5.245, 10.214], [8.64, 5.703, 7.579], [2.318, 9.791, 9.043], [5.654, 4.928, 6.77], [6.681, 10.021, 8.879], [5.362, 2.101, 9.247], [0.454, 3.818, 12.001], [4.285, 4.606, 10.188], [1.533, 4.78, 9.29], [6.353, 4.644, 8.216], [8.553, 8.902, 7.461], [0.88, 4.544, 15.614], [1.719, 0.686, 8.56], [7.6, 8.936, 12.095], [5.126, 5.95, 10.184], [8.909, 8.19, 11.539], [0.804, 2.269, 12.271], [3.161, 1.117, 12.139], [2.967, 1.622, 5.991], [2.766, 3.223, 5.68], [8.082, 9.222, 8.958], [2.188, 3.916, 8.049], [7.08, 7.763, 9.139], [1.677, 1.147, 11.512], [8.873, 7.211, 5.432], [7.969, 4.474, 8.426], [9.904, 9.843, 5.42], [2.728, 4.519, 6.634], [8.566, 6.613, 11.491], [0.227, 0.651, 5.961], [0.451, 7.987, 6.802], [4.494, 1.259, 5.498], [7.004, 4.412, 12.187], [6.542, 2.706, 10.219], [8.424, 4.566, 9.935], [3.467, 8.815, 8.582], [1.545, 1.527, 9.914], [5.448, 7.336, 12.728], [8.563, 2.838, 6.038], [4.334, 3.362, 9.135], [8.208, 5.837, 6.008], [4.76, 0.907, 10.187], [2.876, 1.287, 7.585], [5.764, 1.857, 12.536], [8.455, 3.114, 7.652], [5.592, 3.574, 5.904], [0.61, 4.077, 10.394], [9.53, 8.482, 6.248], [0.432, 0.506, 7.577], [6.58, 5.996, 5.961], [1.726, 0.815, 5.299], [4.466, 8.544, 9.897], [4.114, 5.325, 6.895], [0.811, 6.047, 8.588], [7.326, 1.817, 5.623], [5.788, 8.67, 8.883], [5.168, 9.871, 12.396], [4.719, 0.803, 11.839], [6.206, 8.719, 12.903], [1.43, 6.865, 7.336], [6.034, 3.228, 11.717], [1.761, 5.754, 6.185], [8.334, 5.019, 11.481], [9.451, 4.228, 12.331], [8.563, 4.352, 5.353], [4.535, 3.856, 11.616], [5.712, 1.647, 7.737], [4.78, 8.993, 7.619], [5.797, 2.002, 6.166], [9.17, 9.05, 10.121], [2.737, 7.598, 7.966], [9.898, 2.016, 5.657], [8.152, 2.643, 22.506], [9.626, 9.642, 23.89], [6.839, 4.275, 20.655], [9.628, 2.642, 23.891], [1.789, 7.892, 22.787], [1.666, 7.913, 20.683], [0.422, 4.39, 24.258], [2.902, 6.142, 22.503], [2.001, 7.836, 11.333], [5.623, 6.144, 22.309], [8.481, 0.893, 24.319], [3.23, 4.392, 24.317], [8.15, 6.145, 22.507], [1.634, 4.462, 20.654], [5.265, 2.445, 20.305], [0.113, 6.217, 16.757], [0.421, 7.892, 24.261], [2.881, 7.765, 16.532], [5.622, 9.642, 22.31], [2.538, 9.721, 20.142], [4.231, 0.703, 20.617], [0.384, 6.36, 20.207], [0.375, 2.641, 22.303], [5.67, 0.891, 24.266], [2.904, 2.642, 22.502], [8.481, 7.894, 24.319], [4.376, 2.641, 23.893], [1.403, 2.958, 18.556], [7.039, 0.893, 22.794], [3.229, 0.893, 24.316], [1.303, 5.871, 18.331], [3.992, 9.825, 18.626], [7.041, 4.393, 22.793], [5.538, 6.945, 15.658], [5.256, 6.195, 20.196], [7.881, 7.637, 18.703], [0.373, 9.641, 22.304], [3.302, 3.962, 16.639], [0.373, 6.142, 22.304], [8.482, 4.394, 24.318], [3.875, 6.162, 16.362], [7.037, 7.893, 22.796], [1.791, 4.39, 22.787], [9.073, 2.418, 19.282], [2.752, 4.357, 18.936], [0.354, 2.731, 20.142], [4.259, 4.291, 20.357], [4.373, 9.641, 23.894], [9.006, 5.876, 17.744], [7.314, 1.218, 16.81], [9.688, 4.658, 20.114], [8.068, 4.338, 19.008], [1.79, 0.892, 22.787], [9.626, 6.142, 23.89], [9.503, 7.634, 19.766], [5.67, 4.391, 24.263], [4.282, 8.016, 20.377], [4.374, 6.14, 23.893], [5.625, 2.641, 22.309], [3.206, 9.723, 16.833], [6.715, 6.005, 18.778], [4.081, 5.894, 18.347], [3.228, 7.892, 24.315], [1.473, 0.901, 20.606], [0.421, 0.893, 24.258], [6.792, 7.782, 20.594], [7.027, 9.503, 18.795], [6.803, 0.943, 20.585], [5.563, 9.591, 20.187], [2.901, 9.642, 22.503], [8.15, 9.643, 22.506], [5.669, 7.892, 24.268], [10.281, 8.302, 12.394], [6.519, 2.748, 18.592], [1.036, 10.169, 11.606], [8.12, 0.709, 18.772], [3.452, 1.341, 16.309], [6.21, 8.338, 15.818], [6.83, 2.612, 17.051], [3.968, 2.609, 16.911], [3.919, 7.109, 11.475], [5.149, 9.355, 16.212], [4.03, 2.546, 18.448], [1.384, 5.41, 14.442], [1.293, 8.786, 12.35], [1.229, 10.147, 16.142], [1.54, 9.444, 18.369], [0.399, 9.6, 17.293], [0.479, 6.629, 14.588], [9.811, -0.036, 17.837], [6.728, 8.838, 14.435], [10.343, 8.195, 16.989], [1.35, 4.74, 13.006], [2.01, 8.938, 13.611], [7.421, 8.149, 16.682], [7.76, 3.766, 16.831], [2.88, 5.723, 14.58], [5.446, 2.85, 16.311]]}, "run_times": ["melt and quench of 2 cells with the learned potential PET-MAD, 64 runs (170 atoms): 2,141 to 4,055 s each on 4 vCPUs (AMD EPYC, Intel Xeon).", "r²SCAN relaxation, 128 runs (170 atoms): 120 to 1,456 s each on 16 vCPUs (AMD EPYC, Intel Xeon).", "HSE06 single point, 4 runs (170 atoms): 403 to 1,291 s each on 16 vCPUs (AMD EPYC, Intel Xeon)."]}